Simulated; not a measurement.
{"formula": "In3AlAs4", "space_group": "P-43m", "property": "a dopant's or impurity's charge states, levels and formation energy", "of": {"defect": "Nb on In's site"}, "series": ["Guests on In's site in In3AlAs4 (P-43m)", "Nb on In's site in different crystals"], "results": {"r²SCAN+rVV10": {"method": {"name": "r²SCAN+rVV10 supercell at one k-point, searched from several starting structures in PBEsol, corrected for its size, and set against HSE06's band edges, with the energies of the states that are stable or nearly so from a larger supercell of 96 atoms at four k-points", "program": "VASP 6.6.1 for the supercells and the alignment of the band edges, and our DFT code for the host's permittivities, gap in HSE06 and competing phases, with our own scripts for the search, the relaxations and the size correction", "known_error": "As it's run here, against 33 measured levels of 4d and 5d metals on a site (21 in Si or Ge), this method was 0.18 eV off on average, or 14% of the gap (35% at worst), and mostly too high, where guessing mid-gap is 26% off. Any that it didn't find in the gap (5) count as at its edge. That passed our mark. The tests of the method as it's run here weren't blind: the calculation, and our rules for which values count, were refined after results on those cases had been seen, though nothing was fitted to them. Formation energies were checked only for 8 interstitial 3d metals in Si, and were 0.43 eV (16%) from measured ones on average, and mostly too low.", "formation_energies": "They are VASP's, all shifted by under 0.01 eV, which is our DFT code's difference from it on single points at a charge of +1, each with its own elements. That is because VASP's PAW files here are lighter."}, "values": {"host_band_gap_in_HSE06_eV": 1.04, "stable_charges": [2, 1, 0], "transition_levels": [{"charges": "+2/+1", "above_valence_band_eV": 0.15, "below_conduction_band_eV": 0.89}, {"charges": "+1/0", "above_valence_band_eV": 0.6, "below_conduction_band_eV": 0.43}], "formation_energy_with_fermi_level_at_valence_band_top_eV": {"+2": 1.59, "+1": 1.74, "0": 2.35, "-1": 4.2}, "formation_energy_with_fermi_level_in_mid_gap_eV": 2.26, "growth_for_these_energies": {"favours_the_defect": "most", "chemical_potentials_from_elements_at_0_K_eV": {"Nb": -0.91, "In": 0.0}, "in_equilibrium_with": ["the phases into which the crystal would decompose, in its place", "solid InAs from the Materials Project", "solid NbAs from the Materials Project"]}, "unpaired_electrons": {"+2": 0, "+1": 1, "0": 2}, "capture_of_a_carrier": {"check_of_the_relaxation_energy": {"method": "r²SCAN+rVV10 in VASP, on its own structures, corrected for each cell's size", "in_the_first_supercell_at_one_k_point_eV": 0.11, "in_96_atoms_with_four_k_points_eV": 0.1}, "charge_before": 0, "captures": "hole", "zero_phonon_line_eV": 0.6, "relaxation_energy_eV": 0.11, "mean_phonon_energy_meV": null, "huang_rhys_factor": null, "classical_barrier_to_nonradiative_capture_eV": null, "emission_peak_if_radiative_eV": 0.49, "emission_width_at_300_K_eV": 0.18}, "further_charges_may_be_stable": true}, "bader_charges": {"method": "Bader's partition of r²SCAN+rVV10's density in our DFT code, on VASP's structures and spins, in units of e. They are usually much smaller than formal charges.", "by_the_cell's_charge": {"+2": {"guest": 1.48, "atom_that_it_replaces": 0.84, "nearest_neighbours": [{"element": "As", "count": 4, "mean_charge": -1.15, "in_the_perfect_crystal": -1.15}]}, "+1": {"guest": 1.38, "atom_that_it_replaces": 0.84, "nearest_neighbours": [{"element": "As", "count": 4, "mean_charge": -1.21, "in_the_perfect_crystal": -1.15}]}, "0": {"guest": 1.24, "atom_that_it_replaces": 0.84, "nearest_neighbours": [{"element": "As", "count": 4, "mean_charge": -1.24, "in_the_perfect_crystal": -1.15}]}}}, "second_code": {"method": "Our DFT code repeated the stable states in r²SCAN+rVV10 as single points on VASP's structures and spins, with its own PAW files and its own energies of the elements. It then searched each for a lower electronic state, with the spin free and the atoms held. The structures, the band edges, any change in a larger supercell and any hydrogen-like estimate are taken from the first calculation, so those aren't checked.", "levels_above_valence_band": {"(+2/+1)": {"VASP_eV": 0.15, "dft_eV": 0.15, "difference_as_percent_of_the_gap": 0.1}, "(+1/0)": {"VASP_eV": 0.6, "dft_eV": 0.6, "difference_as_percent_of_the_gap": -0.1}}, "formation_energy_from_the_elements_in_mid_gap": {"VASP_eV": 1.34, "dft_eV": 1.35, "difference_as_percent": 0.1}, "search_by_charge": {"+2": "It found no state more than 0.05 eV lower.", "+1": "It found no state more than 0.05 eV lower.", "0": "It found no state more than 0.05 eV lower."}}, "g0w0": {"method": "Our DFT code ran G₀W₀ from r²SCAN, without spin–orbit coupling, on the host's own cell, with a k-mesh of 3×3×3, and on the defect's closed shells, with the supercell's 48 sites and one k-point. A closed shell's quasiparticle gives the level with the atoms held, and our own code corrects that for the cell's size, taking its charge as a point. VASP's energy of the relaxation that follows is added where an electron leaves, and subtracted where one arrives. A level that takes several electrons at once is the mean of its steps. These levels weren't converged in the cell's size or checked against measurements, and a d or f level can depend strongly on the functional from which G₀W₀ starts.", "host's_gap_eV": 1.07, "levels": {"(+2/+1)": {"r²SCAN+rVV10's_level_as_percent_of_HSE06's_gap": 15, "G₀W₀'s_level_above_its_valence_band_eV": 0.33, "as_percent_of_its_gap": 30, "steps": [{"from_charge": 2, "to_charge": 1, "G₀W₀'s_level_with_the_atoms_held_eV": 0.39, "r²SCAN+rVV10's_relaxation_energy_eV": 0.1, "change_in_a_larger_supercell_eV": 0.03}]}}}}, "HSE06": {"method": {"name": "HSE06 supercell at one k-point, with the atoms relaxed from where r²SCAN+rVV10 left them after a search in PBEsol, and corrected for its size, with r²SCAN+rVV10's changes of energy in a larger supercell of 96 atoms at four k-points", "program": "Our DFT code, after the semilocal runs in VASP 6.6.1, with our own scripts for the search, the relaxations and the size correction", "known_error": "As it's run here, against 33 measured levels of 4d and 5d metals on a site (21 in Si or Ge), this method was 0.12 eV off on average, or 10% of the gap (32% at worst), and mostly too high, where guessing mid-gap is 26% off. Any that it didn't find in the gap (6) count as at its edge. That passed our mark. The tests of the method as it's run here weren't blind: the calculation, and our rules for which values count, were refined after results on those cases had been seen, though nothing was fitted to them."}, "values": {"host_band_gap_eV": 1.04, "stable_charges": [2, 1, 0], "transition_levels": [{"charges": "+2/+1", "above_valence_band_eV": 0.03, "below_conduction_band_eV": 1.01}, {"charges": "+1/0", "above_valence_band_eV": 0.54, "below_conduction_band_eV": 0.5}], "capture_of_a_carrier": {"check_of_the_relaxation_energy": {"method": "r²SCAN+rVV10 in VASP, on its own structures, corrected for each cell's size", "in_the_first_supercell_at_one_k_point_eV": 0.11, "in_96_atoms_with_four_k_points_eV": 0.1}, "charge_before": 0, "captures": "hole", "zero_phonon_line_eV": 0.54, "relaxation_energy_eV": 0.12, "mean_phonon_energy_meV": null, "huang_rhys_factor": null, "classical_barrier_to_nonradiative_capture_eV": null, "emission_peak_if_radiative_eV": 0.42, "emission_width_at_300_K_eV": 0.18}}}, "DD-RSH-CAM": {"method": {"name": "DD-RSH-CAM supercell at one k-point, with the atoms relaxed from where r²SCAN+rVV10 left them after a search in PBEsol, and corrected for its size, with r²SCAN+rVV10's changes of energy in a larger supercell of 96 atoms at four k-points", "program": "Our DFT code, after the semilocal runs in VASP 6.6.1, with our own scripts for the search, the relaxations and the size correction", "known_error": "As it's run here, against 31 measured levels of 4d and 5d metals on a site (21 in Si or Ge), this method was 0.17 eV off on average, or 13% of the gap (32% at worst), and mostly too high, where guessing mid-gap is 25% off. Any that it didn't find in the gap (6) count as at its edge. That passed our mark. It gave no value for 2 more. The tests of the method as it's run here weren't blind: the calculation, and our rules for which values count, were refined after results on those cases had been seen, though nothing was fitted to them."}, "values": {"host_band_gap_eV": 1.15, "stable_charges": [2, 1, 0], "transition_levels": [{"charges": "+2/+1", "above_valence_band_eV": 0.02, "below_conduction_band_eV": 1.13}, {"charges": "+1/0", "above_valence_band_eV": 0.53, "below_conduction_band_eV": 0.63}], "capture_of_a_carrier": {"check_of_the_relaxation_energy": {"method": "r²SCAN+rVV10 in VASP, on its own structures, corrected for each cell's size", "in_the_first_supercell_at_one_k_point_eV": 0.1, "in_96_atoms_with_four_k_points_eV": 0.1}, "charge_before": 1, "captures": "electron", "zero_phonon_line_eV": 0.63, "relaxation_energy_eV": 0.12, "mean_phonon_energy_meV": 27, "huang_rhys_factor": 4.6, "classical_barrier_to_nonradiative_capture_eV": 0.51, "emission_peak_if_radiative_eV": 0.5, "emission_width_at_300_K_eV": 0.2}}}}, "agreement": "The functionals r²SCAN+rVV10, HSE06 and DD-RSH-CAM agree that this defect can turn positive (a donor level), and that it is stable at a charge of +2, +1 and 0. A level counts here however deep it is, and needn't dope the crystal. Further charges may be stable in r²SCAN+rVV10. Of the levels that can be compared, (+2/+1) differs most: r²SCAN+rVV10, HSE06 and DD-RSH-CAM put it 14%, 3% and 2% of the way up their gaps, and differ by 12% of the gap. These results aren't independent: the hybrids start from r²SCAN+rVV10's structures and spins, or from each other's, and try no other charge, and r²SCAN+rVV10 takes HSE06's band edges.", "formation_energy_from_the_elements_in_mid_gap": {"about": "The guest comes from its element at 0 K, and any atom that it replaces returns to its own, so no compound limits their chemical potentials. The Fermi level is in the middle of HSE06's gap, and each method has its own lowest charge there. The elements have r²SCAN's structures and magnetic orders in each method, but for weak moments and moves worth under 0.05 eV, and any change that r²SCAN found in a larger supercell is added in each. Unless it's noted otherwise, the r²SCAN and rev-vdW-DF2 values are VASP's, shifted by our DFT code's difference from it on single points in r²SCAN. The HSE06 value comes from the same code and supercells as its levels, with no dispersion forces. The rev-vdW-DF2 value comes from single points in VASP on r²SCAN's structures and spins, at each charge within 0.5 eV of the lowest in r²SCAN. HSE06's and rev-vdW-DF2's formation energies haven't been checked against measurements. HSE06's value rests on elemental Nb, and a hybrid is poorly suited to a metal with partly filled d bands.", "r²SCAN+rVV10": {"program": "VASP, shifted towards our DFT code", "charge": 1, "energy_eV": 1.35}, "HSE06": {"program": "our DFT code", "charge": 1, "energy_eV": 1.28, "by_charge_with_fermi_level_at_valence_band_top_eV": {"+2": 0.73, "+1": 0.76, "0": 1.29}}, "rev-vdW-DF2": {"program": "VASP, shifted towards our DFT code", "charge": 1, "energy_eV": 1.36}, "agreement": {"on_the_sign": "they agree", "spread_eV": 0.08, "spread_as_percent_of_the_mean_size": 6}}, "explaining_quantities": {"about": "These are for the first supercell, and the charges that came out stable, except those whose energy is only an estimate. Each functional relaxes from the last one's structure, and stops once it's predicted to gain under 8 meV more (16 in r²SCAN, after its first step), so distances may be a few hundredths of an Å off its own minimum, or still the last one's. One k-point can split bonds that should be equal, by as much as 6% for a soft centre in a narrow gap, and so a splitting of that size doesn't show a real distortion. A guest's move off its site may be false too. Orbitals are Kohn–Sham ones at the supercell's one k-point, which misses the band edges, and count from that functional's own valence-band top with no correction for the cell's charge, so they aren't transition levels. The nearest atoms needn't all be bonded.", "host_band_edges_on_r²SCAN+rVV10's_structure_with_the_mean_potentials_aligned": {"r²SCAN+rVV10": {"valence_band_top_eV": 0.0, "conduction_band_bottom_eV": 0.74}, "HSE06": {"valence_band_top_eV": -0.17, "conduction_band_bottom_eV": 0.87}}, "host_static_permittivity_in_r²SCAN_principal_values": [13.6, 13.6, 13.6], "r²SCAN+rVV10": {"moments_and_shares": "within VASP's atomic spheres", "nearest_atoms_of_the_replaced_atom_Å": {"As": [2.62, 2.62, 2.62, 2.63]}, "by_charge": {"+2": {"nearest_atoms_Å": {"As": [2.5, 2.5, 2.51, 2.51]}, "guest_off_its_site_Å": 0.02, "largest_move_of_a_host_atom_Å": 0.14, "the_cell's_moment_μB": 0, "highest_filled_orbital": {"eV": -0.57, "percent_on_the_guest": 1}, "lowest_empty_orbital": {"eV": 0.47, "percent_on_the_guest": 73}}, "+1": {"nearest_atoms_Å": {"As": [2.54, 2.54, 2.54, 2.54]}, "guest_off_its_site_Å": 0.01, "largest_move_of_a_host_atom_Å": 0.11, "the_cell's_moment_μB": 1, "moment_on_the_guest_μB": 0.76, "highest_filled_orbital": {"eV": 0.1, "percent_on_the_guest": 71}, "lowest_empty_orbital": {"eV": 0.67, "percent_on_the_guest": 64}}, "0": {"nearest_atoms_Å": {"As": [2.57, 2.57, 2.57, 2.57]}, "guest_off_its_site_Å": 0.01, "largest_move_of_a_host_atom_Å": 0.06, "the_cell's_moment_μB": 2, "moment_on_the_guest_μB": 1.34, "highest_filled_orbital": {"eV": 0.51, "percent_on_the_guest": 63}, "lowest_empty_orbital": {"eV": 1.67, "percent_on_the_guest": 49}}}}, "HSE06": {"moments_and_shares": "Hirshfeld's and Voronoi's, in our DFT code", "nearest_atoms_of_the_replaced_atom_Å": {"As": [2.62, 2.62, 2.62, 2.63]}, "by_charge": {"+2": {"nearest_atoms_Å": {"As": [2.49, 2.49, 2.49, 2.49]}, "guest_off_its_site_Å": 0.02, "largest_move_of_a_host_atom_Å": 0.16, "the_cell's_moment_μB": 0, "highest_filled_orbital": {"eV": -0.61, "percent_on_the_guest": 1}, "lowest_empty_orbital": {"eV": 0.88, "percent_on_the_guest": 57}}, "+1": {"no_atom_moved_in_this_functional": true, "nearest_atoms_Å": {"As": [2.54, 2.54, 2.54, 2.54]}, "guest_off_its_site_Å": 0.01, "largest_move_of_a_host_atom_Å": 0.11, "the_cell's_moment_μB": 1, "moment_on_the_guest_μB": 0.89, "highest_filled_orbital": {"eV": -0.2, "percent_on_the_guest": 48}, "lowest_empty_orbital": {"eV": 1.09, "percent_on_the_guest": 51}}, "0": {"no_atom_moved_in_this_functional": true, "nearest_atoms_Å": {"As": [2.57, 2.57, 2.57, 2.57]}, "guest_off_its_site_Å": 0.01, "largest_move_of_a_host_atom_Å": 0.06, "the_cell's_moment_μB": 2, "moment_on_the_guest_μB": 1.59, "highest_filled_orbital": {"eV": 0.32, "percent_on_the_guest": 46}, "lowest_empty_orbital": {"eV": 2.05, "percent_on_the_guest": 33}}}}, "DD-RSH-CAM": {"moments_and_shares": "Hirshfeld's and Voronoi's, in our DFT code", "nearest_atoms_of_the_replaced_atom_Å": {"As": [2.62, 2.62, 2.62, 2.63]}, "by_charge": {"+2": {"nearest_atoms_Å": {"As": [2.48, 2.48, 2.48, 2.49]}, "guest_off_its_site_Å": 0.02, "largest_move_of_a_host_atom_Å": 0.16, "the_cell's_moment_μB": 0, "highest_filled_orbital": {"eV": -0.6, "percent_on_the_guest": 1}, "lowest_empty_orbital": {"eV": 0.96, "percent_on_the_guest": 55}}, "+1": {"nearest_atoms_Å": {"As": [2.52, 2.52, 2.52, 2.52]}, "guest_off_its_site_Å": 0.02, "largest_move_of_a_host_atom_Å": 0.13, "the_cell's_moment_μB": 1, "moment_on_the_guest_μB": 0.89, "highest_filled_orbital": {"eV": -0.28, "percent_on_the_guest": 44}, "lowest_empty_orbital": {"eV": 1.17, "percent_on_the_guest": 49}}, "0": {"no_atom_moved_in_this_functional": true, "nearest_atoms_Å": {"As": [2.57, 2.57, 2.57, 2.57]}, "guest_off_its_site_Å": 0.01, "largest_move_of_a_host_atom_Å": 0.06, "the_cell's_moment_μB": 2, "moment_on_the_guest_μB": 1.61, "highest_filled_orbital": {"eV": 0.21, "percent_on_the_guest": 43}, "lowest_empty_orbital": {"eV": 2.12, "percent_on_the_guest": 32}}}}}, "structure": {"host": {"relaxed_in": "r²SCAN+rVV10", "relaxed_by": "our DFT code", "cell": {"a": 5.973}, "sites": [["In", "3c", 0, 0.5, 0.5], ["Al", "1a", 0, 0, 0], ["As", "4e", 0.2392, 0.2392, 0.2392]], "starting_structure": "an ordered model of a disordered alloy, made by putting other elements into a structure from the Materials Project or the Crystallography Open Database and relaxing it with the learned potential PET-OMat"}, "defect_in_r²SCAN+rVV10": {"supercell_vectors_Å": [[-5.973, -5.973, 5.973], [-5.973, 5.973, 5.973], [-5.973, 0.0, -11.945]], "the_16_nearest_atoms_from_the_guest_by_charge_Å": {"+2": [["As", 1.34, -1.49, -1.5], ["As", -1.35, -1.5, 1.48], ["As", -1.34, 1.48, -1.51], ["As", 1.35, 1.49, 1.5], ["In", -3.0, 2.97, 0.03], ["In", 3.02, 2.97, -0.04], ["Al", 0.05, -3.0, 2.99], ["In", -2.99, -3.01, -0.06], ["In", 2.99, -3.0, 0.04], ["Al", -0.03, 2.99, 3.0], ["In", 3.01, -0.05, 2.99], ["Al", -0.05, -3.0, -3.01], ["In", -3.0, 0.03, 3.0], ["Al", 0.04, 2.99, -3.02], ["In", -3.01, -0.05, -3.01], ["In", 3.01, 0.03, -3.02]], "+1": [["As", -1.35, -1.53, 1.51], ["As", 1.35, -1.53, -1.52], ["As", -1.34, 1.51, -1.53], ["As", 1.36, 1.52, 1.52], ["In", -2.98, 2.96, 0.01], ["In", -2.98, 0.01, 2.98], ["In", 3.0, 2.96, -0.02], ["In", -2.97, -3.0, -0.03], ["In", 3.0, -0.03, 2.98], ["In", 2.99, -2.99, 0.02], ["In", -2.99, -0.03, -2.99], ["In", 2.99, 0.01, -3.0], ["Al", 0.04, -3.0, 2.99], ["Al", -0.03, -3.0, -3.0], ["Al", -0.02, 3.0, 3.0], ["Al", 0.03, 3.0, -3.01]], "0": [["As", 1.38, 1.53, 1.53], ["As", -1.38, 1.53, -1.54], ["As", 1.38, -1.53, -1.53], ["As", -1.38, -1.54, 1.53], ["In", -2.97, 2.97, -0.01], ["In", 2.98, 2.97, 0.0], ["In", 2.98, 0.0, 2.98], ["In", -2.97, -2.99, 0.0], ["In", 2.97, -2.99, -0.01], ["In", -2.97, -0.01, 2.99], ["In", -2.97, 0.0, -2.99], ["In", 2.98, -0.01, -2.99], ["Al", 0.0, 2.99, 2.99], ["Al", 0.01, -2.99, 2.99], ["Al", 0.0, -2.99, -3.0], ["Al", 0.01, 2.99, -3.0]]}}}, "notes": {"on all the methods": ["Charges from +2 to −2 were calculated, in a supercell of 48 atoms whose images lie 10.3 Å apart. There, at one mean-value k-point, away from Γ, VASP relaxed 31 defect structures with PBEsol, and then, with r²SCAN+rVV10, the best at each charge that the defect held. A relaxation stops, often at its first step in the second functional, once it is predicted to gain under 4 meV more in the first or 8 meV in the second (16 after its first step), and that gain is counted. One that runs out of steps may have up to 50 meV left. The size correction (after Kumagai and Oba) uses a static permittivity of 13.6. Of the structures in PBEsol, 12 began from random distortions, at charges of +2, +1 and 0. Where PBEsol left other forms near the best there, the lowest few were relaxed in r²SCAN+rVV10 too. That stage found no clearly lower state that is counted.", "Only the nearest neighbours are listed, so longer bonds may be left out.", "Every value leaves out spin–orbit coupling, which in r²SCAN+rVV10 narrows the host's gap by 0.10 eV (14%).", "The host was relaxed with its symmetry kept. On a coarser k-mesh that both codes took, VASP's gap with the supercell's PAW files differs from our DFT code's in HSE06 by −0.013 eV (−1.3%), and in DD-RSH-CAM by −0.074 eV (−6.4%). The conduction-band bottom is set by our DFT code's gap, so depths below it from VASP's cells would change by as much against VASP's own.", "DD-RSH-CAM's share of exact exchange comes from the electronic permittivity in r²SCAN, and wasn't made self-consistent. Fitted to the screening in the random-phase approximation on r²SCAN's bands, its inverse range is 1.17 Å⁻¹.", "The search can still miss a lower structure. In 91 settled defects of a random sample, twelve further random starting structures at each charge that they held lowered the least energy at some Fermi level by over 0.1 eV in 11, in r²SCAN's first supercell. The median of those falls was 0.4 eV (17% of the gap), and the largest 1.9 eV. Counting unstable charges too, 27 of 424 states fell by over 0.1 eV. This record's values include no such further random structures.", "To scale any error here, 0.1 eV is 9.6% of this crystal's gap in HSE06. The tests and other runs of ours that the methods' notes cite mostly used earlier builds of the programs."], "on r²SCAN+rVV10": ["At a charge of −2, HSE06's search found another spin lower, by up to 0.46 eV. That may not have been run or counted in r²SCAN, so its energy there may be too high, and a level wrong or missing.", "Aligned by the mean electrostatic potential, HSE06's valence-band top lies 0.17 eV below r²SCAN+rVV10's, and its conduction-band bottom 0.13 eV above r²SCAN+rVV10's, whose gap is 0.74 eV with the supercell's settings. Unless it is said below, a deep level stays put while those edges move, so its depth changes by that edge's shift.", "With r²SCAN+rVV10, VASP also relaxed the states that are stable or nearly so in a larger supercell, of 96 atoms whose images lie 14.6 Å apart, and corrected them likewise. That changed their energies by −0.12 eV at +2, −0.09 eV at +1 and −0.12 eV at 0. In that cell they and the perfect crystal were last relaxed with four k-points in place of one, which by itself changed their energies by up to 0.05 eV. The results include those changes, while the structures and the relaxation that follows a capture are the first cell's. Any other charge takes the change of the nearest one that was repeated. Counting from the valence-band top, the first cell alone gave (+2/+1) at 0.12 eV; (+1/0) at 0.63 eV.", "At a charge of +2, it has 4 As at 2.50 Å, where In had 4 As at 2.63 Å. At a charge of +1, with one unpaired electron and 85% of the atoms' spin on one Nb, it has 4 As at 2.54 Å, where In had 4 As at 2.63 Å. At a charge of 0, with two unpaired electrons and 82% of the atoms' spin on one Nb, it has 4 As at 2.57 Å, where In had 4 As at 2.63 Å.", "These energies put the crystal 8 meV per atom above its competing phases of other formulas, which is within the functional's error, so it is taken as level with them, which narrows the chemical potentials' range or fixes them.", "At a charge of 0 the defect can capture a hole from the valence-band top, which frees 0.60 eV. The atoms then move, by 1.2 amu^½ Å in mass-weighted distance, and give 0.11 eV to phonons, so the emission peaks at 0.49 eV. Of that relaxation, 0.04 eV is the correction for the cell's size, mostly for the ions' polarisation beyond it. The motion and its forces are only those within the cell. They relax too little within the cell for the phonons' energy to be told from noise, but by a classical estimate the band is 0.18 eV wide at half its height at 300 K. As it came, that energy is 27 meV, for a Huang–Rhys factor of 4.1, which is only for information. The two states' parabolas cross 0.55 eV up, which is the classical barrier to capture without light. Any error in HSE06's gap passes into these energies. This isn't the light of a transition within Nb's own d or f shells, which wasn't calculated. With so little relaxation the barrier can't be told from noise either. In our tests of an earlier version of this method in GaN, emission peaks were 0.15 to 0.9 eV too low, or 4 to 26% of its gap.", "Where Nb has a partly filled d or f shell, its levels are less sure, since r²SCAN misplaces such a shell. That near the valence-band top, and at so high a charge, (+2/+1) may not lie in the gap at all, given the error of the correction for the cell's size.", "With the Fermi level at the valence-band top, the formation energy is 6.86 eV at a charge of −2. By these runs that charge is never stable, and in a larger cell the defect may not keep it.", "The level (+2/+1) lies inside r²SCAN's own valence band, and would leave the gap if it moved with that edge to HSE06's.", "The chemical potentials rest on energies at 0 K in r²SCAN+rVV10, by our DFT code, of the elements, the host and any competing phases, each relaxed within its symmetry and searched for lower magnetic states in small cells. Those phases were picked from lists of known and predicted crystals by earlier calculations and learned potentials' estimates, so one may have been missed. Unmeasured cells that seem to be only the host with a little of the guest weren't counted.", "The formation energy depends only on the difference between the two chemical potentials, and other pairs may give the same."], "on HSE06": ["Our DFT code then relaxed the perfect cell and five of the defect's structures in HSE06, on the same lattice but without dispersion forces. The perfect cell's atoms hardly moved. The valence-band top and the gap of 1.04 eV are HSE06's by our DFT code for the crystal's own cell, whose atoms were relaxed likewise, but on a k-mesh and with its symmetry kept. That hardly changed the gap.", "At each structure's end our DFT code searched for a lower electronic state, with the net spin free. The atoms were held in that search, so it can miss a state that is lower only once they have moved. At a charge of −2 the state that counts is that search's, with four unpaired electrons, and lies 0.46 eV below the state with no net spin from which the search began, which is part of its gain on relaxing.", "With r²SCAN+rVV10, VASP also relaxed the states that are stable or nearly so in a larger supercell, of 96 atoms whose images lie 14.6 Å apart, and corrected them likewise. That changed their energies by −0.12 eV at +2, −0.09 eV at +1 and −0.12 eV at 0. In that cell they and the perfect crystal were last relaxed with four k-points in place of one, which by itself changed their energies by up to 0.05 eV. HSE06 wasn't run in that cell, and its energies at those charges are given the same changes. Any other charge takes the change of the nearest one that was repeated.", "As the Fermi level rises through the gap, the defect's charge goes from +2 to +1, then 0. (+2/+1) lies 0.03 eV above the valence-band top and 1.01 eV below the conduction-band bottom. (+1/0) lies 0.54 eV above the valence-band top and 0.50 eV below the conduction-band bottom. No negative state was found to be stable in the gap.", "Counting from the valence-band top, the study from r²SCAN+rVV10's energies, in the same gap, has (+2/+1) at 0.15 eV; (+1/0) at 0.60 eV.", "At a charge of +2, it has 4 As at 2.49 Å, where In had 4 As at 2.63 Å. At a charge of +1, with one unpaired electron and 88% of the atoms' spin on one Nb, it has 4 As at 2.54 Å, where In had 4 As at 2.63 Å. At a charge of 0, with two unpaired electrons and 80% of the atoms' spin on one Nb, it has 4 As at 2.57 Å, where In had 4 As at 2.63 Å.", "The defect's own relaxation in HSE06 gained 0.00 eV at +2, 0.00 eV at +1, 0.00 eV at 0, 0.01 eV at −1 and 0.47 eV at −2.", "At a charge of 0 the defect can capture a hole from the valence-band top, which frees 0.54 eV. The atoms then move, by 1.2 amu^½ Å in mass-weighted distance, and give 0.12 eV to phonons, so the emission peaks at 0.42 eV. Of that relaxation, 0.04 eV is the correction for the cell's size, mostly for the ions' polarisation beyond it. The motion and its forces are only those within the cell. They relax too little within the cell for the phonons' energy to be told from noise, but by a classical estimate the band is 0.18 eV wide at half its height at 300 K. As it came, that energy is 27 meV, for a Huang–Rhys factor of 4.4, which is only for information. The two states' parabolas cross 0.37 eV up, which is the classical barrier to capture without light. Any error in HSE06's gap passes into these energies. This isn't the light of a transition within Nb's own d or f shells, which wasn't calculated. With so little relaxation the barrier can't be told from noise either. This hybrid's light, as it's calculated here, wasn't checked against measurement.", "Where Nb has a partly filled d or f shell, its levels are less sure, since its starting structures and spins come from semilocal functionals, and a hybrid too can misplace such a shell. That near the valence-band top, and at so high a charge, (+2/+1) may not lie in the gap at all, given the error of the correction for the cell's size."], "on DD-RSH-CAM": ["Our DFT code then relaxed the perfect cell and five of the defect's structures in DD-RSH-CAM, on the same lattice but without dispersion forces. The perfect cell's atoms hardly moved. The valence-band top and the gap of 1.15 eV are DD-RSH-CAM's by our DFT code for the crystal's own cell, whose atoms were relaxed likewise, but on a k-mesh and with its symmetry kept. That hardly changed the gap. DD-RSH-CAM's share of exact exchange falls from 100% at short range to 9% at long range, which is the inverse of the crystal's electronic permittivity, and is half way between at 0.4 Å.", "At each structure's end our DFT code searched for a lower electronic state, with the net spin free. The atoms were held in that search, so it can miss a state that is lower only once they have moved. At a charge of −2 the state that counts is that search's, with four unpaired electrons, and lies 0.48 eV below the state with no net spin from which the search began, which is part of its gain on relaxing.", "With r²SCAN+rVV10, VASP also relaxed the states that are stable or nearly so in a larger supercell, of 96 atoms whose images lie 14.6 Å apart, and corrected them likewise. That changed their energies by −0.12 eV at +2, −0.09 eV at +1 and −0.12 eV at 0. In that cell they and the perfect crystal were last relaxed with four k-points in place of one, which by itself changed their energies by up to 0.05 eV. DD-RSH-CAM wasn't run in that cell, and its energies at those charges are given the same changes. Any other charge takes the change of the nearest one that was repeated.", "As the Fermi level rises through the gap, the defect's charge goes from +2 to +1, then 0. (+2/+1) lies 0.02 eV above the valence-band top and 1.13 eV below the conduction-band bottom. (+1/0) lies 0.53 eV above the valence-band top and 0.63 eV below the conduction-band bottom. No negative state was found to be stable in the gap.", "Counting from the valence-band top, the study from r²SCAN+rVV10's energies, in HSE06's gap of 1.0 eV, has (+2/+1) at 0.15 eV; (+1/0) at 0.60 eV. That puts (+2/+1) 0.89 eV and (+1/0) 0.43 eV below HSE06's conduction-band bottom.", "At a charge of +2, it has 4 As at 2.48 Å, where In had 4 As at 2.63 Å. At a charge of +1, with one unpaired electron and 88% of the atoms' spin on one Nb, it has 4 As at 2.52 Å, where In had 4 As at 2.63 Å. At a charge of 0, with two unpaired electrons and 81% of the atoms' spin on one Nb, it has 4 As at 2.57 Å, where In had 4 As at 2.63 Å.", "The defect's own relaxation in DD-RSH-CAM gained 0.01 eV at +2, 0.00 eV at +1, 0.00 eV at 0, 0.02 eV at −1 and 0.49 eV at −2.", "At a charge of +1 the defect can capture an electron from the conduction-band bottom, which frees 0.63 eV. The atoms then move, by 1.4 amu^½ Å in mass-weighted distance, and give 0.12 eV to phonons, so the emission peaks at 0.50 eV. Of that relaxation, 0.03 eV is the correction for the cell's size, mostly for the ions' polarisation beyond it. The motion and its forces are only those within the cell. By the forces that set off that motion, the phonons' mean energy is 27 meV, and so the Huang–Rhys factor is 4.6. That makes the band 0.14 eV wide at half its height in the cold, and 0.20 eV at 300 K. The two states' parabolas cross 0.51 eV up, which is the classical barrier to capture without light. Any error in DD-RSH-CAM's gap passes into these energies. Stiff modes rule the phonons' mean energy, so the Huang–Rhys factor is a lower bound. This isn't the light of a transition within Nb's own d or f shells, which wasn't calculated. This hybrid's light, as it's calculated here, wasn't checked against measurement.", "Where Nb has a partly filled d or f shell, its levels are less sure, since its starting structures and spins come from semilocal functionals, and a hybrid too can misplace such a shell. That near the valence-band top, and at so high a charge, (+2/+1) may not lie in the gap at all, given the error of the correction for the cell's size."]}, "run_times": ["HSE06 single point, with a search for lower states, in our DFT code, 2 runs (48 atoms): 138 to 822 s each on 8 vCPUs (AMD EPYC, Intel Xeon).", "HSE06 relaxation, with a search for lower states, in our DFT code, 6 runs (48 atoms): 60 to 1,775 s each on 8 vCPUs (AMD EPYC, Intel Xeon).", "HSE06 band edges of the host in our DFT code (8 atoms): 7 s on 16 vCPUs (AMD EPYC).", "HSE06 relaxation of the host's own cell in our DFT code (8 atoms): 22 s on 8 vCPUs (Intel Xeon).", "HSE06 band edges of the host in our DFT code (8 atoms): 18 s on 8 vCPUs (AMD EPYC).", "DD-RSH-CAM single point, with a search for lower states, in our DFT code, 2 runs (48 atoms): 179 to 237 s each on 8 vCPUs (AMD EPYC).", "DD-RSH-CAM relaxation, with a search for lower states, in our DFT code, 6 runs (48 atoms): 82 to 2,149 s each on 8 vCPUs (AMD EPYC, Intel Xeon).", "DD-RSH-CAM band edges of the host in our DFT code (8 atoms): 8 s on 16 vCPUs (AMD EPYC).", "DD-RSH-CAM relaxation of the host's own cell in our DFT code (8 atoms): 57 s on 8 vCPUs (Intel Xeon).", "DD-RSH-CAM band edges of the host in our DFT code (8 atoms): 63 s on 8 vCPUs (Intel Xeon).", "HSE06 single point of a reference in our DFT code, 2 runs (1 atoms): 15 to 20 s each on 8 vCPUs (AMD EPYC).", "r²SCAN+rVV10 single point, with a search for lower states, in our DFT code, 4 runs (48 atoms): 31 to 168 s each on 8 vCPUs (AMD EPYC, Intel Xeon).", "r²SCAN+rVV10 single point of a reference in our DFT code, 2 runs (1 atoms): 3 to 4 s each on 8 vCPUs (AMD EPYC).", "G₀W₀ of the host in our DFT code (8 atoms): 101 s on 16 vCPUs (Intel Xeon).", "G₀W₀ of a doped supercell in our DFT code (48 atoms): 100 s on 16 vCPUs (Intel Xeon)."]}